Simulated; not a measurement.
{"material": "CaRu2As2", "space_group": "I4/mmm (139)", "method": "Plane-wave PAW DFT in our DFT code, on a perfect, fully ordered crystal, which may really be disordered, or stable only at another pressure or temperature. The main method, r²SCAN, relaxed it at 0 K within its space group, and searched its primitive cell for a lower electronic or magnetic state. Its Fermi surface is in r²SCAN, PBEsol, LAK (the meta-GGA of Lebeda, Aschebrock and Kümmel), HSE06 and r²SCAN with spin–orbit coupling, all from that structure and any moments, with no further search. Spin–orbit coupling is left out unless it's named. The interpolated bands were cut into sheets at a row of energies, for a thermal mean at 295 K, and Chambers's formula was summed over the electrons' semiclassical orbits on them, without magnetic breakdown. Except in any section on phonons, the scattering isn't calculated. Every state is assumed to have either the same mean free path λ or the same relaxation time, whose size then cancels from the weak-field Hall coefficient.", "definitions": "The Hall tensor R is that of E = (R B) × J, and is negative for electrons. Its mean is a third of its trace. The Hall density is 1/|eR|, from that mean, and counts the carriers only for a single round pocket. ρλ is the resistivity times an equal path, and its mean is that of the mean conductivity. The Hall mobility is the size of the mean R over the mean resistivity, so in an anisotropic metal it mixes directions. It's left out where the anisotropy is extreme, or puts it above the mobility for every choice of axes. The ballistic conductance is per area of the named plane. x lies along a, y in the plane of a and b, and z at right angles to both.", "tests": "Our tests, as shares of a Hall tensor's largest component (or of 0.5e-10 m³/C, if that is more), for assumed scattering: in the main method, finer meshes and sheets moved about 4,000 metals' tensors at 0 K by a median 0.3%, about one in 100 by over 10%, and the worst by 56%. Our own sum over the triangles stands in for the orbits where the usual sheets failed, where ρλ differs over tenfold between directions, or where the tensors at 0 and 295 K lie very far apart. In PBEsol, VASP with BoltzTraP2 repeated 131 cells of up to 8 atoms within a median 2.5% for equal paths and 5% for equal times, though a tenth were over about 20% off, and the worst 73%. The finer settings moved the mean transverse magnetoresistance at 100 T nm by a median 0.3% of itself and up to 20%, where it's over 0.001%. HSE06's k-mesh is twice as coarse as the others', and neither it nor the phonons' meshes were tested.", "lab_check": "Our Hall coefficients missed their lab check, which was fixed beforehand for equal paths. In 15 nonmagnetic compounds at room temperature, two of them silicides and none an aluminide, the main method's differed from the measured ones by a median 59%, with one sign wrong, and 5 of 14 elements' signs were wrong too. For equal times the compounds' differed by 57%, with no sign wrong. With the phonons' own scattering they differed by 39%, with no sign wrong, in the 14 that gave a value. Most of the measurements are of films or were read off figures, and three doubtful ones were left out. Other studies of three of our worst misses, which we looked for only afterwards, differ from those used by up to tenfold and lie nearer to ours, so these figures may overstate our errors up to twofold.", "series": ["Crystals in I4/mmm with 2 As, 2 Ru and 1 X in the primitive cell: Hall coefficients", "Crystals in I4/mmm with 2 As, 1 Ca and 2 X in the primitive cell: Hall coefficients", "Crystals in I4/mmm with 1 Ca, 2 Ru and 2 X in the primitive cell: Hall coefficients"], "doubts": ["Some of these results are doubtful; see the notes after them."], "with_the_phonons'_scattering": "Its phonons weren't calculated, so its stability is unchecked too.", "Hall_coefficient_at_295_K_for_assumed_scattering_1e-10_m3_C": {"r²SCAN": {"equal_mean_free_paths": {"field along a": 2.57, "field along c": -4.45, "mean": 0.233}, "equal_relaxation_times": {"field along a": 3.96, "field along c": -1.93, "mean": 2.0}}, "PBEsol": {"equal_mean_free_paths": {"field along a": 2.35, "field along c": -4.35, "mean": 0.116}, "equal_relaxation_times": {"field along a": 3.85, "field along c": -1.73, "mean": 1.99}}, "LAK": {"equal_mean_free_paths": {"field along a": 2.59, "field along c": -4.35, "mean": 0.279}, "equal_relaxation_times": {"field along a": 3.94, "field along c": -1.98, "mean": 1.97}}, "HSE06": {"equal_mean_free_paths": {"field along a": 2.75, "field along c": -4.57, "mean": 0.312}, "equal_relaxation_times": {"field along a": 3.99, "field along c": -2.41, "mean": 1.86}}, "r²SCAN with spin–orbit coupling": {"equal_mean_free_paths": {"field along a": 2.6, "field along c": -4.47, "mean": 0.242}, "equal_relaxation_times": {"field along a": 4.0, "field along c": -1.94, "mean": 2.02}}}, "its_mean_for_equal_paths": {"sign": "All 5 methods with a value have it positive, though they share that assumption.", "range_across_methods_1e-10_m3_C": 0.196, "as_percent_of_their_mean_size": 83.0}, "by_band_in_r²SCAN_for_equal_paths": {"about": "The bands near the Fermi level, upwards in energy, but for those with next to no part. Two that a screw axis sticks together on a face of the zone count as one.", "bands": [{"percent_of_the_conductivity": 52.5, "part_of_the_mean_Hall_coefficient_1e-10_m3_C": 2.99}, {"percent_of_the_conductivity": 47.5, "part_of_the_mean_Hall_coefficient_1e-10_m3_C": -2.75}]}, "magnetoresistance": {"about": "The rise of the resistivity in a field, in % and to no finer than 0.001, for equal paths. It depends only on the field times the path. A mean is over fields and currents along x, y and z. These values have no lab check.", "transverse_mean": {"r²SCAN": {"100 T nm": 0.39, "1000 T nm": 15.0}, "PBEsol": {"100 T nm": 0.41, "1000 T nm": 16.0}, "LAK": {"100 T nm": 0.38, "1000 T nm": 15.0}, "HSE06": {"100 T nm": 0.35, "1000 T nm": 14.0}, "r²SCAN with spin–orbit coupling": {"100 T nm": 0.37, "1000 T nm": 15.0}}, "longitudinal_mean": {"r²SCAN": {"100 T nm": 0.14, "1000 T nm": 5.2}, "PBEsol": {"100 T nm": 0.15, "1000 T nm": 5.7}, "LAK": {"100 T nm": 0.14, "1000 T nm": 5.2}, "HSE06": {"100 T nm": 0.14, "1000 T nm": 5.2}, "r²SCAN with spin–orbit coupling": {"100 T nm": 0.13, "1000 T nm": 5.1}}, "in_r²SCAN_at_100_T_nm": {"field along x": {"current along x": 0.14, "current along y": 0.29, "current along z": 0.61}, "field along y": {"current along x": 0.29, "current along y": 0.14, "current along z": 0.61}, "field along z": {"current along x": 0.26, "current along y": 0.26, "current along z": 0.13}}}, "Fermi_surface": {"r²SCAN": {"rho_lambda_1e-16_ohm_m2": {"along a": 25.4, "along c": 15.4, "mean": 20.9}, "mean_speed_1e5_m_s": 6.22, "ballistic_conductance_1e15_S_m2": {"(001)": 0.437, "(100)": 0.323, "(110)": 0.312, "(101)": 0.339, "(111)": 0.323}}, "PBEsol": {"rho_lambda_1e-16_ohm_m2": {"along a": 25.6, "along c": 14.9, "mean": 20.6}, "mean_speed_1e5_m_s": 5.82, "ballistic_conductance_1e15_S_m2": {"(001)": 0.451, "(100)": 0.325, "(110)": 0.314, "(101)": 0.341, "(111)": 0.325}}, "LAK": {"rho_lambda_1e-16_ohm_m2": {"along a": 25.0, "along c": 15.5, "mean": 20.8}, "mean_speed_1e5_m_s": 6.39, "ballistic_conductance_1e15_S_m2": {"(001)": 0.437, "(100)": 0.327, "(110)": 0.316, "(101)": 0.343, "(111)": 0.326}}, "HSE06": {"rho_lambda_1e-16_ohm_m2": {"along a": 25.5, "along c": 15.5, "mean": 21.0}, "mean_speed_1e5_m_s": 7.54, "ballistic_conductance_1e15_S_m2": {"(001)": 0.432, "(100)": 0.32, "(110)": 0.308, "(101)": 0.338, "(111)": 0.321}}, "r²SCAN with spin–orbit coupling": {"rho_lambda_1e-16_ohm_m2": {"along a": 25.4, "along c": 15.5, "mean": 21.0}, "mean_speed_1e5_m_s": 6.18, "ballistic_conductance_1e15_S_m2": {"(001)": 0.436, "(100)": 0.323, "(110)": 0.311, "(101)": 0.339, "(111)": 0.322}}}, "at_0_K": {"Hall_coefficient_1e-10_m3_C": {"r²SCAN": {"equal_mean_free_paths": {"field along a": 2.57, "field along c": -4.44, "mean": 0.234}, "equal_relaxation_times": {"field along a": 3.96, "field along c": -1.92, "mean": 2.0}}}, "largest_change_of_a_component_with_finer_meshes_and_sheets_in_r²SCAN": {"equal_mean_free_paths": {"1e-10_m3_C": 0.004, "percent_of_the_largest_component": 0.1}, "equal_relaxation_times": {"1e-10_m3_C": 0.003, "percent_of_the_largest_component": 0.1}}}, "copper_calculated_likewise": {"Hall_coefficient_at_295_K_1e-10_m3_C": {"with_the_phonons'_scattering": {"r²SCAN": -0.399, "PBEsol": -0.389, "RPBE": -0.477}, "equal_mean_free_paths": {"r²SCAN": -0.357, "PBEsol": -0.358, "LAK": -0.35, "HSE06": -0.375}, "equal_relaxation_times": {"r²SCAN": -0.452, "PBEsol": -0.453, "LAK": -0.444, "HSE06": -0.472}}, "transverse_magnetoresistance_at_100_T_nm_percent": {"r²SCAN": 0.027, "PBEsol": 0.027, "LAK": 0.027, "HSE06": 0.028}}, "structure_in_r²SCAN": {"conventional_cell": {"lengths_A": [4.1788, 4.1788, 10.3654], "angles_deg": [90.0, 90.0, 90.0]}, "primitive_vectors_A": [[-2.0894, 2.0894, 5.1827], [2.0894, -2.0894, 5.1827], [2.0894, 2.0894, -5.1827]], "fractional_sites": [["Ca", 0.0, 0.0, 0.0], ["Ru", 0.75, 0.25, 0.5], ["Ru", 0.25, 0.75, 0.5], ["As", 0.3664, 0.3664, 0.0], ["As", 0.6336, 0.6336, 0.0]]}, "notes_on_the_results": {"doubts": ["In HSE06 the program warned of a possible lower state, with a gap or unpaired spins, though true metals can get that warning too. None was searched for.", "In r²SCAN its bands' parts of the mean Hall coefficient for equal paths nearly cancel, so unequal scattering could change even its sign."]}, "run_times": ["r²SCAN relaxation of the crystal, with a search for lower electronic states, in our DFT code (5 atoms): 642 s on 32 vCPUs (Intel Xeon).", "r²SCAN Fermi sheets at 295 K, with their orbits in a magnetic field, in our DFT code (5 atoms): 127 s on 16 vCPUs (AMD EPYC).", "r²SCAN Fermi sheets at 0 K, with their orbits in a magnetic field, in our DFT code, 2 runs (5 atoms): 48 to 69 s each on 16 vCPUs (Intel Xeon).", "PBEsol Fermi sheets at 295 K, with their orbits in a magnetic field, in our DFT code (5 atoms): 46 s on 16 vCPUs (AMD EPYC).", "LAK Fermi sheets at 295 K, with their orbits in a magnetic field, in our DFT code (5 atoms): 136 s on 16 vCPUs (Intel Xeon).", "HSE06 Fermi sheets at 295 K, with their orbits in a magnetic field, in our DFT code (5 atoms): 308 s on 16 vCPUs (Intel Xeon).", "r²SCAN with spin–orbit coupling Fermi sheets at 295 K, with their orbits in a magnetic field, in our DFT code (5 atoms): 64 s on 16 vCPUs (AMD EPYC)."]}